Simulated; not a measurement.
{"formula": "C14H10ClNO3S", "space_group": "P-1", "property": "band gap", "method": {"name": "HSE06, without phonons or spin–orbit coupling, but for the values that name the coupling", "program": "dft", "known_error": ""}, "notes": ["Coordinates of k are in the reciprocal axes of the conventional cell."], "values": {"band_gap_eV": 3.6, "gap_type": "direct", "valence_top_at": "zone-boundary point k = (0, 0.5, 0)", "conduction_bottom_at": "zone-boundary point k = (0, 0.5, 0)", "least_direct_gap_eV": 3.6, "band_gap_with_spin_orbit_eV": 3.6}, "structure": {"cell": {"a": 7.558, "b": 7.153, "c": 13.259, "alpha": 95.26, "beta": 103.65, "gamma": 113.84}, "sites": [["C", "2i", 0.008, 0.3273, 0.1194], ["C", "2i", 0.0526, 0.7558, 0.9888], ["C", "2i", 0.1256, 0.6301, 0.8367], ["C", "2i", 0.2196, 0.3811, 0.1867], ["C", "2i", 0.2417, 0.4495, 0.3793], ["C", "2i", 0.2426, 0.7934, 0.0533], ["C", "2i", 0.2484, 0.341, 0.4687], ["C", "2i", 0.2511, 0.4126, 0.57], ["C", "2i", 0.2526, 0.15, 0.4434], ["C", "2i", 0.2603, 0.2898, 0.6446], ["C", "2i", 0.2643, 0.0265, 0.5166], ["C", "2i", 0.2682, 0.1006, 0.6186], ["C", "2i", 0.3161, 0.6686, 0.8998], ["C", "2i", 0.3718, 0.7479, 0.0078], ["H", "2i", 0.0495, 0.2105, 0.9755], ["H", "2i", 0.0794, 0.562, 0.7529], ["H", "2i", 0.2483, 0.5616, 0.5896], ["H", "2i", 0.2599, 0.3396, 0.7241], ["H", "2i", 0.2896, 0.857, 0.1375], ["H", "2i", 0.2702, 0.8797, 0.4953], ["H", "2i", 0.2789, 0.01, 0.679], ["H", "2i", 0.3155, 0.5497, 0.2029], ["H", "2i", 0.2881, 0.3032, 0.1452], ["H", "2i", 0.4195, 0.6353, 0.8658], ["O", "2i", 0.0626, 0.9255, 0.2439], ["O", "2i", 0.2446, 0.6212, 0.381], ["O", "2i", 0.4345, 0.1144, 0.2989], ["N", "2i", 0.2294, 0.3238, 0.2901], ["S", "2i", 0.2446, 0.1004, 0.3096], ["Cl", "2i", 0.391, 0.2092, 0.9126]], "relaxed_in": "r²SCAN+rVV10", "starting_structure": "a measured one from the Crystallography Open Database"}, "ground_state": {"method": "r²SCAN+rVV10", "program": "dft", "energy_above_hull_meV_per_atom": 288, "band_gap_eV": 2.86, "magnetic_order": "none"}, "notes_on_the_results": {"notes": ["The valence bands are as high at the zone-boundary point k = (0, 0.5, −0.5), to within 0.01 eV.", "The conduction bands are as low at the zone-boundary point k = (0.5, 0, 0), to within 0.01 eV.", "Spin–orbit coupling doesn't change the gap in r²SCAN on this structure, and so is taken not to change HSE06's."]}, "run_times": {"this_property": ["HSE06 single point with band energies (60 atoms, 18 k-points, bands at 7 k-points): 65 s on 32 vCPUs (Intel Xeon).", "r²SCAN single point, 2 runs (60 atoms): 15 s (18 k-points) and 34 s (80 k-points) on 16 vCPUs (Intel Xeon).", "r²SCAN single point with band energies, 3 runs (60 atoms, 18 k-points): from 23 s (bands at 67 k-points) to 28 s (bands at 95 k-points) on 16 vCPUs, summing to 76 s.", "r²SCAN+SOC single point with band energies (60 atoms, 18 k-points, with a search for the band edges over many further k-points): 33 s on 16 vCPUs (Intel Xeon).", "Together these used 77 vCPU-minutes.", "Of these, the runs added for a study of the band edges with spin–orbit coupling (methods run: r²SCAN, r²SCAN+SOC) used 42 vCPU-minutes.", "A calculation may also rest on runs that weren't added for it."]}}